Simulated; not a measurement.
{"formula": "Sr2GeSe2S2", "space_group": "P2_1/m", "property": "lattice thermal conductivity", "of": {"temperature_K": 600}, "method": {"name": "the phonons' Boltzmann equation with three-phonon, four-phonon and isotope scattering, and wave-like tunnelling between branches, on forces from r²SCAN+rVV10", "program": "The DFT code, phono3py 4.13 and FourPhonon 1.3, with our own scripts for the force constants", "known_error": "In our tests near 300 K, some in PBEsol, crystals that were too anharmonic for this method or had imaginary modes came out at 0.3 to 4 times the measured value."}, "notes": ["Se and S are ordered here on sites with like surroundings, over which a real sample may mix them at random. The conductivity is the ordered model's. Scattering by disorder is left out, so the disordered alloy's may be several times lower, above all where it mixes unlike masses.", "An element's sites are numbered in the order in which the structure lists them.", "Wavevectors q are in the reciprocal axes of the conventional cell.", "The remaining notes are on the crystal's structure and ground state.", "The gap in r²SCAN+rVV10 is typically 20 to 30% too narrow, by our tests."], "caution": "Some of these results are doubtful; see the notes after them.", "structure": {"cell": {"a": 6.89, "b": 6.706, "c": 8.326, "beta": 107.73}, "sites": [["Sr", "2e", 0.2238, 0.25, 0.0563], ["Sr", "2e", 0.238, 0.25, 0.558], ["Ge", "2e", 0.7744, 0.25, 0.196], ["Se", "2e", 0.5908, 0.25, 0.3908], ["Se", "2e", 0.5983, 0.25, 0.9079], ["S", "4f", 0.0096, 0.0029, 0.7471]], "relaxed_in": "r²SCAN+rVV10", "starting_structure": "a guess, made by putting other elements into another crystal's structure, and relaxing or resizing it with learned potentials"}, "values": {"conductivity_W_per_m_K": null}, "ground_state": {"method": "r²SCAN+rVV10", "program": "dft", "energy_above_hull_meV_per_atom": 0, "magnetic_order": "none"}, "notes_on_the_results": {"notes": ["The conductivity isn't settled, since at 600 K the calculated widths of its phonons are on average 21.2% of their frequencies, counting none as over 100%, and we trust this perturbation theory only up to 8%. Without four-phonon scattering, whose calculated rates are unsure once they are so high, the mean width would be 10.4%. The fitted force constants give no imaginary phonon.", "The solution itself came to 0.34 W/(m K), as a mean over directions. That and the figures below may be far off, and count as no values. In our tests, crystals that were too anharmonic mostly came out at 0.4 to 0.9 times their measured conductivities, but CuI at 4 times. The force constants were fitted to the forces in 100 randomly displaced supercells, with Born charges found by perturbation theory with r²SCAN.", "By direction, the solution came to 0.33 W/(m K) along a, 0.35 along b and 0.36 along c, and its principal values are 0.31, 0.35 and 0.37. The lowest lies 16° from the normal to b and c.", "The heat capacity is 1.55 MJ/(m³ K). In displacements as large as classical thermal motion's, the cubic forces are 26% of the harmonic ones. The strongest bonds set that figure, which says little of a loosely held atom. Over all the modes, most of which carry little heat, the phonons' widths are on average 21.2% of their frequencies, and would be 10.4% without four-phonon scattering. Four-phonon collisions make 37% of the scattering of those that carry the heat.", "Half of the heat is carried by phonons below 59 cm⁻¹, and nine tenths below 230, in a spectrum that reaches 416 and whose widest gap runs from 323 to 385. Half is carried by free paths of over 0.64 nm, in modes that hold 2.8% of the heat capacity. Half is carried by phonons that are faster than 1.5 km/s, and half by those that live longer than 0.57 ps. These medians follow whichever modes still carry the heat, so more scattering can raise them.", "By frequency, in steps of 50 cm⁻¹ from zero, the shares of the heat are 46, 16, 18, 6, 3, 4 and 3%, with 2% above 350. By branch, counted from the lowest at each wavevector, the first 6 carry 11, 15, 10, 10, 2 and 2%, and the other 36 together 51%.", "These are the 8 modes with the largest shares of the heat on this mesh of 567 wavevectors, each with its number of equivalent wavevectors, its frequency, speed and lifetime, and their joint share: branch 2 at q = (0, 0, 1/7), ×2, 15 cm⁻¹, 3.2 km/s, 10 ps, 5.7%; branch 4 at q = (1/9, 0, −1/7), ×2, 31 cm⁻¹, 4.3 km/s, 2.9 ps, 2.9%; branch 4 at q = (0, 0, 1/7), ×2, 25 cm⁻¹, 4.1 km/s, 2.9 ps, 2.6%; branch 2 at q = (0, 1/9, 0), ×2, 12 cm⁻¹, 2.2 km/s, 10 ps, 2.6%; branch 4 at q = (1/9, 0, 0), ×2, 21 cm⁻¹, 3.7 km/s, 2.5 ps, 1.7%; branch 1 at q = (0, 1/9, 1/7), ×4, 17 cm⁻¹, 2.4 km/s, 2.9 ps, 1.5%; branch 1 at q = (1/9, 1/9, −1/7), ×4, 17 cm⁻¹, 1.9 km/s, 4.5 ps, 1.5%; branch 3 at q = (2/9, 0, 1/7), ×2, 32 cm⁻¹, 2.9 km/s, 4.8 ps, 1.3%. The modes nearest Γ also stand for the longer waves that the mesh misses, so their shares, and those of the lowest frequencies, depend on the mesh. The four-phonon rates are sampled at random, so the lifetime and share of a mode that is scattered mostly that way can be far off.", "It would be 58% higher without four-phonon scattering, the same with one isotope of each element, and the same by relaxation times. Tunnelling between modes gives 60% of it, or 0.21 W/(m K), which is left out of the shares of the heat above. Our own correction for the longest sound waves, which phono3py's mesh samples poorly, gives 4% of the conductivity. In grains of 100 nm, whose walls scatter every phonon, it is 0.34 W/(m K), or 100% as much. That includes 0.21 W/(m K) of tunnelling, which was calculated again with the walls' scattering added to the modes' widths. Of the heat in those grains, tunnelling aside, half is carried below 64 cm⁻¹ and nine tenths below 235, and the lowest three branches carry 34%. With tunnelling, the conductivity within such a grain is 0.32 W/(m K) along a, 0.35 along b and 0.35 along c. Tunnelling isn't calculated again for the mean values without four-phonon scattering and with one isotope of each element, but is held at 0.21 W/(m K).", "By the fitted force constants, the lowest optical mode at Γ is 14 cm⁻¹, moving the atoms mostly along b, with 55% of its kinetic energy on Se (39% on Se2 and 16% on Se1) and 37% on Sr (25% on Sr2 and 12% on Sr1); and the lowest mode of the waves that double the cell, at q = (1/2, 0, 0), is 18 cm⁻¹, moving the atoms mostly along b, with 75% of its kinetic energy on Sr (38% on Sr2 and 37% on Sr1) and 17% on S. Under 40 cm⁻¹ the fit can be off by tens of cm⁻¹, and can hide a weak instability. A mode can be low because its atoms are heavy, so these shares needn't show which atom is held most loosely.", "At 600 K its phonons are strongly damped. Heat then also shifts their frequencies, which is left out, and can change the value by a third or more.", "A separate calculation of its harmonic spectrum, by frozen waves, found no imaginary mode at its own wavevectors."]}, "run_times": {"this_property": ["Drawing of randomly displaced supercells: 2 s on 4 vCPUs (AMD EPYC).", "r²SCAN+rVV10 single point, 104 runs: from 6 s (42 atoms, 6 k-points) to 37 s (70 atoms, 12 k-points) on 16 vCPUs (AMD EPYC), summing to 29 min.", "r²SCAN DFPT permittivity and Born charges with their ground state (14 atoms, 40 k-points, further k-points of its own for the field's response): 1.8 min on 16 vCPUs (AMD EPYC).", "phono3py and FourPhonon, phonon Boltzmann transport with three-phonon scattering and randomly sampled four-phonon processes, after a fit of force constants to given forces (14 atoms, 567 three-phonon q-points): 5.3 min on 16 vCPUs (AMD EPYC).", "Together these used 9.7 vCPU-hours."]}}